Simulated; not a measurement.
{"formula": "CaMoO4", "space_group": "I4_1/amd", "property": "elastic stiffness", "method": {"name": "r²SCAN, from the stresses under strains of about 1% with the atoms relaxed, at 0 K", "program": "dft", "known_error": "In our tests of r²SCAN on semiconductors and insulators without moments, the bulk modulus was typically 6% from the measured one (167 crystals), and the shear modulus 4%, mostly too high (57)."}, "notes": ["The constants are the independent ones, in Voigt's notation, with x along a and y in the plane of a and b.", "The first three moduli are a polycrystal's, as Hill's means of Reuss's and Voigt's bounds, and they give the sound speeds and the Debye temperature. The hydrostatic bulk modulus is a single crystal's, in the limit of zero pressure. The minimum conductivity is Cahill's estimate of what vibrations alone would carry in the same solid fully disordered, at high temperature, and isn't the crystal's.", "An elastically stable crystal can still have unstable vibrations.", "The remaining notes are on the crystal's structure and ground state.", "In a wide-gap oxide of Ti, V, Nb, Ta, Mo or W, the gap in r²SCAN is typically 0 to 15% below the measured edge of absorption, by our tests."], "caution": "Some of these results are doubtful; see the notes after them.", "structure": {"origin_choice": 2, "cell": {"a": 7.358, "c": 6.599}, "sites": [["Ca", "4a", 0, 0.75, 0.125], ["Mo", "4b", 0, 0.25, 0.375], ["O", "16h", 0, 0.0615, 0.2095]], "relaxed_in": "r²SCAN", "starting_structure": "a guess, made by putting other elements into another crystal's structure, and relaxing or resizing it with learned potentials"}, "values": {"bulk_modulus_GPa": 79.6, "shear_modulus_GPa": 29.4, "young_modulus_GPa": 78.6, "poisson_ratio": 0.34, "elastically_stable": true, "elastic_constants_GPa": {"C11": 151, "C12": 34.0, "C13": 46.9, "C33": 159, "C44": 25.8, "C66": 10.7}, "density_g_per_cm3": 3.72, "hydrostatic_bulk_modulus_GPa": 79.4, "bulk_modulus_bounds_GPa": [79.4, 79.7], "shear_modulus_bounds_GPa": [24.1, 34.7], "universal_anisotropy_index": 2.2, "bulk_over_shear_modulus": 2.7, "young_moduli_along_x_y_z_GPa": [135, 135, 135], "linear_compressibilities_along_x_y_z_per_TPa": [4.47, 4.47, 3.65], "longitudinal_sound_speed_km_per_s": 5.65, "transverse_sound_speed_km_per_s": 2.81, "mean_sound_speed_km_per_s": 3.16, "debye_temperature_K": 382, "minimum_lattice_thermal_conductivity_W_per_m_K": 1.0}, "measured": ["Measured on CaMoO4 (I41/a): Debye temperature 432.8 K (298 K, from elastic constants, Hill average from single-crystal elastic constants, ultrasonic pulse).", "Measured on CaMoO4 (I41/a): Poisson's ratio 0.29.", "Measured on CaMoO4 (I41/a): Young's modulus 103 GPa.", "Measured on CaMoO4 (I41/a): bulk modulus 80 GPa.", "Measured on CaMoO4 (I41/a): bulk modulus 83 GPa.", "Measured on CaMoO4 (I41/a): bulk modulus 81.5 GPa (single crystal, 298 K, Reuss value from single-crystal elastic constants).", "Measured on CaMoO4 (I41/a): density 4.35 g/cm³.", "Measured on CaMoO4 (scheelite, I41/a): density 4.256 g/cm³ (298 K, X-ray diffraction).", "Measured on CaMoO4 (powellite, I41/a): density 4.23 g/cm³ (specific gravity of mineral).", "Measured on CaMoO4 (I41/a): longitudinal speed of sound 5.634 km/s (293 K, Hill average from single-crystal elastic constants).", "Measured on CaMoO4 (I41/a): shear modulus 40 GPa.", "Measured on CaMoO4 (powellite, I41/a): shear modulus 39.9 GPa (single crystal, 298 K, isotropic average).", "Measured on CaMoO4 (tetragonal, I41/a): transverse speed of sound 3.066 km/s (single crystal, 298 K, Hill average of single-crystal constants, adiabatic, ultrasonic pulse).", "Measured on CaMoO4 (I41/a): transverse speed of sound 3.06 km/s (293 K, Hill average from single-crystal elastic constants)."], "ground_state": {"method": "r²SCAN", "program": "dft", "energy_above_hull_meV_per_atom": 43, "magnetic_order": "none"}, "notes_on_the_results": {"notes": ["The crystal is so anisotropic that its polycrystal's shear modulus, and what follows from that, is only a rough guide.", "The remaining notes are on the crystal's structure and ground state.", "The crystal lies 43 meV per atom above another structure of this formula, a measured one (COD 1570754) in space group I4_1/a."]}, "run_times": {"this_property": ["r²SCAN relaxation in a fixed cell for the elastic constants, 4 runs (12 atoms, 5×5×5 k-mesh): from 7 s (3 steps) to 13 s (6 steps) on 16 vCPUs (AMD EPYC), summing to 40 s.", "r²SCAN relaxation in a fixed cell for the elastic constants (12 atoms, 5×5×5 k-mesh, 1 step): 8 s on 4 vCPUs (AMD EPYC).", "Together these used 11 vCPU-minutes."]}}